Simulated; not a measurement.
{"formula": "La3YSe6", "space_group": "P2_1/c", "property": "point defect", "of": {"defect": "Se vacancy", "site": ["Se", "4e", 0.2563, 0.679, 0.0775]}, "method": {"name": "HSE06 supercell at one k-point, with the atoms held where r²SCAN+rVV10 left them after a search in PBEsol, and corrected for its size", "program": "VASP 6.6.1, with our DFT code for the band gap and the permittivities, and pydefect 0.10.1 for the correction", "known_error": "Seven anion vacancies' levels were 0.5 eV from measured ones on average."}, "notes": ["Charges from +2 to −2 were calculated, in a supercell of 60 atoms whose images lie 10.6 Å apart. There, at one mean-value k-point, away from Γ, VASP relaxed 14 defect structures with PBEsol, and then, with r²SCAN+rVV10, the best at each charge that the defect held. A relaxation stops, often at its first step in the second functional, once it is predicted to gain under 4 meV more in the first or 8 meV in the second, and that gain is counted. One that runs out of steps may have up to 50 meV left. The size correction (after Kumagai and Oba) uses a static permittivity taken as 20 to 22 by axis. In our DFT code's perturbation theory with r²SCAN a polar vibration is too near zero in frequency to fix the permittivity, and that vibration is taken as real and very soft. Of three sites it is on the one that is lowest at a charge of +2, by 0.03 and 0.08 eV in PBEsol. Its other charges were started only there, and on another site its levels may differ.", "The remaining notes are on the crystal's structure and ground state.", "The gap in r²SCAN+rVV10 is typically 20 to 30% too narrow, by our tests."], "caution": "Some of these results are doubtful; see the notes after them.", "values": {"host_band_gap_eV": 2.66, "stable_charges": [2, 1, 0, -1], "transition_levels": [{"charges": "+2/+1", "above_valence_band_eV": 1.81, "below_conduction_band_eV": 0.85}, {"charges": "+1/0", "above_valence_band_eV": 2.22, "below_conduction_band_eV": 0.44}, {"charges": "0/-1", "above_valence_band_eV": 2.46, "below_conduction_band_eV": 0.2}]}, "structure": {"cell": {"a": 7.087, "b": 7.842, "c": 12.654, "beta": 122.93}, "sites": [["La", "2a", 0, 0, 0], ["La", "4e", 0.2933, 0.0987, 0.7528], ["Y", "2d", 0.5, 0, 0.5], ["Se", "4e", 0.102, 0.0615, 0.258], ["Se", "4e", 0.2563, 0.679, 0.0775], ["Se", "4e", 0.4114, 0.188, 0.0766]], "relaxed_in": "r²SCAN+rVV10", "starting_structure": "a calculated one from the Alexandria database"}, "ground_state": {"method": "r²SCAN+rVV10", "program": "our DFT code", "energy_above_hull_meV_per_atom": 76, "magnetic_order": "none"}, "notes_on_the_results": {"notes": ["VASP then ran HSE06 on five of the defect's structures and on the perfect cell, with the atoms held. Those are the states that were stable in r²SCAN or might become so, and the hybrid hasn't tested any other charge. The valence-band top is the perfect cell's highest level, moved by r²SCAN's step from its k-point to the true top, and the gap of 2.7 eV is HSE06's by our DFT code.", "As the Fermi level rises through the gap, the defect's charge goes from +2 to +1, then 0, then −1. (+2/+1) lies 1.81 eV above the valence-band top and 0.85 eV below the conduction-band bottom. (+1/0) lies 2.22 eV above the valence-band top and 0.44 eV below the conduction-band bottom. (0/−1) lies 2.46 eV above the valence-band top and 0.20 eV below the conduction-band bottom.", "Counting from the valence-band top, the study from r²SCAN+rVV10's energies, in the same gap, has (+2/+1) at 1.65 eV; (+1/0) at 2.12 eV; (0/−1) at 2.31 eV.", "At a charge of +2, its nearest Y (at first 2.79 Å away) moves about 0.2 Å outwards, and its 3 nearest La (at first 2.94 to 3.22 Å away) move by up to 0.4 Å outwards. At a charge of +1, with one unpaired electron and 65% of the atoms' spin on one Y and one La, its nearest Y (at first 2.79 Å away) moves about 0.1 Å outwards, and its 3 nearest La (at first 2.94 to 3.22 Å away) move by up to 0.3 Å outwards and 0.3 Å inwards. At a charge of 0, its nearest Y (at first 2.79 Å away) moves about 0.05 Å inwards, and its 3 nearest La (at first 2.94 to 3.22 Å away) move by up to 0.2 Å outwards and 0.3 Å inwards. At a charge of −1, with one unpaired electron and 62% of the atoms' spin on three La, its nearest Y (at first 2.79 Å away) moves about 0.2 Å inwards, and its 3 nearest La (at first 2.94 to 3.22 Å away) move by up to 0.2 Å outwards and 0.5 Å inwards.", "Much of the conduction-band bottom lies on La, whose 4f levels r²SCAN+rVV10 misplaces, so the defect's levels are less sure than usual.", "In r²SCAN another spin lay about as low at a charge of 0. The hybrid wasn't run with that spin, so such a charge may be more stable than it seems here.", "The charge 0 is stable by only 0.12 eV, which is within this method's error, so it may not be stable at all. HSE06 often makes so wide a gap too narrow, by a few tenths of an eV or, in the widest, by over 2 eV, so levels may lie further from one edge or both than is given, and one just inside the true gap may be missed.", "The remaining notes are on the crystal's structure and ground state.", "The crystal lies 76 meV per atom above another structure of this formula, one built by analogy with a form of La₃LuSe₆, in space group Pnnm."]}, "run_times": {"this_property": ["Our DFT code, r²SCAN single point (20 atoms, 24 k-points): 26 s on 4 vCPUs (Intel Xeon).", "Our DFT code, r²SCAN single point (20 atoms, 72 k-points): 17 s on 16 vCPUs (Intel Xeon).", "Our DFT code, r²SCAN single point with band energies, 3 runs (20 atoms): from 14 s (36 k-points, bands at 4 k-points) to 28 s (24 k-points, bands at 10 k-points) on 16 vCPUs (Intel Xeon), summing to 69 s.", "Our DFT code, HSE06 single point with band energies (20 atoms, 24 k-points, bands at 1 k-point): 5.7 min on 32 vCPUs (Intel Xeon).", "Our DFT code, r²SCAN DFPT Γ-point phonons, permittivity and Born charges with their ground state (20 atoms, 24 k-points, further k-points of its own for the field's response): 3.4 min on 16 vCPUs (Intel Xeon).", "pydefect, finite-size charge corrections, 19 runs: 1 to 4 s each on 4 vCPUs, summing to 45 s.", "Its runs, timed or not, include those on the perfect crystal, and the semilocal search for the defect's structures."]}}